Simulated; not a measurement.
{"formula": "BaZn3(CO3)4", "space_group": "R32", "property": "orbital make-up of the electronic states", "method": {"name": "r²SCAN, with Löwdin's projections of the states", "program": "our DFT code", "known_error": "In our tests on 61 crystals, our DFT code and VASP agreed within 0.05 eV on a centre and 1 point on a share nine times in ten, but another choice of orbitals often changes a share by 10 to 60% of itself, and typically moves a centre by 0.1 eV, or by 0.3 for an early metal's d and 0.7 for a metal's p."}, "notes": ["Our DFT code projects the states on free atoms' orbitals, made orthogonal by Löwdin's method, and our own script averages over energy, so counts and shares are approximate.", "A shell's centre is the mean energy of the middle 80% of its filled states, over all its element's atoms, and its marks are the means around their 10% and 90% points. Its count includes its share of the bonds, so a formally empty shell has one too.", "What a shell has below the lowest energy that is counted, as in the 2s bands of N, O and F, is left out, so its count can be short.", "In our tests against measurement (in arXiv:1505.05245 and arXiv:2007.11150), r²SCAN put the d states of Zn and Cd 1.6 to 3.2 eV too high.", "Energies are from the valence-band top, and states are counted down to −12 eV, or −17 for Ba 5p and Zn 3d. A shell may have gaps between its marks, so its centre is a mean and needn't be a level. Weight in a distant band can pull a mark far out, and the centre too.", "The shares of the highest filled and the lowest empty state are means over any states that are degenerate with them. Those within 0.3 eV can differ, since a flatter band nearby can outweigh that state.", "The empty d shell of Ba is projected on for the shares, and not for the counts.", "The d shell of Ba is wide enough to take in part of the neighbours' states, so its weight in the filled states can be too high.", "These states are calculated without spin–orbit coupling, which would split Ba 5p.", "The remaining notes are on the crystal's structure and ground state.", "The gap in r²SCAN is typically 20 to 30% too narrow, by our tests."], "caution": "Some of these results are doubtful; see the notes after them.", "values": {"filled_shells": {"Ba 5p": {"electrons_per_atom": 5.9, "centre_eV": -10.61, "lower_mark_eV": -10.9, "upper_mark_eV": -7.0}, "Zn 3d": {"electrons_per_atom": 10.0, "centre_eV": -4.51, "lower_mark_eV": -5.8, "upper_mark_eV": -2.9}, "C 2p": {"electrons_per_atom": 1.4, "centre_eV": -6.52, "lower_mark_eV": -7.9, "upper_mark_eV": -4.4}, "O 2p": {"electrons_per_atom": 4.9, "centre_eV": -3.74, "lower_mark_eV": -8.2, "upper_mark_eV": -1.0}}, "shares_within_0.3_eV_of_the_valence_band_top_percent": {"O 2p": 93, "Zn 3d": 5, "the rest": 1}, "shares_within_0.3_eV_of_the_conduction_band_bottom_percent": {"C 2p": 34, "O 2p": 19, "Ba 5d": 2, "the rest": 45}, "shares_of_the_highest_filled_state_percent": {"O 2p": 93, "Zn 3d": 6, "the rest": 1}, "shares_of_the_lowest_empty_state_percent": {"C 2p": 32, "O 2p": 14, "Ba 5d": 4, "the rest": 50}}, "structure": {"cell": {"a": 9.662, "c": 8.147}, "sites": [["Ba", "3a", 0, 0, 0], ["Zn", "9d", 0.5454, 0, 0], ["C", "3b", 0, 0, 0.5], ["C", "9e", 0.4519, 0, 0.5], ["O", "9e", 0.5874, 0, 0.5], ["O", "9e", 0.8661, 0, 0.5], ["O", "18f", 0.0093, 0.2131, 0.1995]], "relaxed_in": "r²SCAN", "starting_structure": "a calculated one from the Alexandria database"}, "ground_state": {"method": "r²SCAN", "program": "our DFT code", "energy_above_hull_meV_per_atom": 55, "magnetic_order": "none"}, "notes_on_the_results": {"notes": ["The highest energy at which Ba 5p holds most of the states is −10.57 eV, and the next band begins 0.50 eV above that.", "The rest of the states lies in shells that aren't named, such as most elements' outer s, or in no orbital, as between the atoms. At the conduction-band bottom it is so large that the named shells are a poor description. Most metals' empty p shells aren't projected on, so their neighbours' counts and shares take in part of that weight."]}, "run_times": {"this_property": ["Our DFT code, r²SCAN single point with density of states, 2 runs (20 atoms, 5×5×5 k-mesh, 10×10×10 k-mesh for the density of states): 34 to 35 s each on 16 vCPUs (AMD EPYC).", "Of these, the runs added for the analysis of the shells (methods run: r²SCAN) used 9.3 vCPU-minutes.", "Of these, the runs added for the analysis of the band edges (methods run: r²SCAN) used 9.1 vCPU-minutes.", "A calculation may also rest on runs that weren't added for it."]}}